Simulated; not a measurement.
{"formula": "Ni3Pd4", "space_group": "C2/m", "property": "magnetic moments under pressure", "method": {"name": "r²SCAN, from cells of slightly less and more volume with the shape and atoms relaxed, at 0 K", "program": "dft", "known_error": "In our tests of r²SCAN on three strongly magnetic metals, the net moment's fall with pressure was within 12% of the measured one in two of them, but three times too small in YFe₂, and in 29 crystals whose d ln m/d ln V was 1 or more, another meta-GGA found no magnetic order in half, and typically differed by a factor of two in the rest."}, "notes": ["The remaining notes are on the crystal's structure and ground state.", "r²SCAN can give a metal moments that are too large, or that the real one lacks, and can choose the wrong order."], "caution": "Some of these results are doubtful; see the notes after them.", "structure": {"cell": {"a": 8.464, "b": 3.728, "c": 5.945, "beta": 96.79}, "sites": [["Ni", "2a", 0, 0, 0], ["Ni", "4i", 0.1398, 0, 0.429], ["Pd", "4i", 0.2907, 0, 0.8502], ["Pd", "4i", 0.4245, 0, 0.2937]], "relaxed_in": "r²SCAN", "starting_structure": "a calculated one from the Alexandria database"}, "values": {"log_moment_slope_with_log_volume": 0.19, "hydrostatic_bulk_modulus_GPa": 175}, "ground_state": {"method": "r²SCAN", "program": "dft", "energy_above_hull_meV_per_atom": 50, "magnetic_order": "ferromagnetic"}, "notes_on_the_results": {"notes": ["With 2% less and more volume (steps of 0.02 in ln V), and the shape and atoms relaxed, in the same magnetic order, the pressure changes by +3.69 and −3.31 GPa, which is a bulk modulus of 175 GPa. Each 1% of volume changes a by 0.31%, b by 0.37% and c by 0.31%, and the angles too.", "The integral of the spin density's size, which is 0.66 μB per atom, changes by −0.34% when squeezed and by +0.43% when stretched, so d ln m/d ln V is 0.19. The net moment changes by −0.012 and +0.019 μB per formula unit.", "Its elastic constants didn't settle whether the structure is mechanically stable, and these results are for it with its symmetry kept."]}, "run_times": {"this_property": ["r²SCAN relaxation in a fixed cell, 9 runs (7 atoms, 960 k-points, spin-polarised): from 36 s (2 steps) to 70 s (4 steps) on 16 vCPUs (AMD EPYC), summing to 7.2 min."]}}